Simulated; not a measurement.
{"formula": "SrCO3", "space_group": "Pnma", "property": "the elastic constants, and the bulk, shear and Young's moduli", "method": {"name": "small strains, starting from the crystal as relaxed in MS2", "program": "VASP 6.6.1", "run_in": "MS2", "as_run": ["VASP strained the relaxed crystal, in MS2."], "by_quantity": ["bulk modulus: MS2, Hill's mean"], "in_general": "The cell is strained slightly along each independent direction, its atoms are relaxed, and the elastic constants are read from the stresses, in the ground state's own method and magnetic order. The moduli are Hill's means for a dense polycrystal at 0 K. They say how a perfect crystal gives at first, and nothing of when it yields or breaks. Our DFT code, VASP or ABINIT gives the forces and stresses, and our own scripts fit the constants to them. Outside our DFT code they also relax the atoms, and they correct VASP's stress for its cutoff."}, "notes": ["VASP strained the relaxed crystal, in MS2."], "values": {"bulk_modulus_in_GPa": 64, "shear_modulus_in_GPa": 32, "Young's_modulus_in_GPa": 83}, "structure": {"cell": {"a": 6.007, "b": 5.106, "c": 8.433}, "sites": [["Sr", "4c", 0.2437, 0.25, 0.0834], ["C", "4c", 0.0863, 0.25, 0.7416], ["O", "4c", 0.0959, 0.25, 0.5893], ["O", "8d", 0.0872, 0.0316, 0.8183]], "relaxed_in": "MS2", "starting_structure": "a measured one from the Crystallography Open Database"}, "notes_on_the_results": {"notes": ["Elastic constants in GPa (atoms relaxed under strains of about 1%, x along a and y in the plane of a and b): C₁₁ = 74.2, C₁₂ = 34.2, C₁₃ = 44.0, C₂₂ = 154, C₂₃ = 55.9, C₃₃ = 110, C₄₄ = 37.9, C₅₅ = 35.1, C₆₆ = 27.1.", "A polycrystal, by Hill's mean: bulk modulus 63.9 GPa, shear modulus 32.5 GPa, Young's modulus 83.3 GPa, Poisson's ratio 0.28."]}, "run_times": {"this_calculation": ["The learned potential PET-OMat, finite-difference Hessian to precondition DFT's relaxation, 7 runs (20 atoms): 9 to 10 s each on 4 vCPUs (AMD EPYC), summing to 68 s.", "VASP, MS2 relaxation in a fixed cell for the elastic constants, 7 runs (20 atoms, 72 k-points): from 3.3 min (2 steps) to 9.5 min (4 steps) on 16 vCPUs (AMD EPYC), summing to 50 min.", "Together these used 13 vCPU-hours."]}}